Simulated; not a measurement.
{"formula": "NaAlB14", "space_group": "Imma", "property": "effective masses", "method": {"name": "r²SCAN without spin–orbit coupling or phonons, as the bare bands' conductivity masses, averaged over each edge's carriers at 300 K", "program": "The DFT code and BoltzTraP2 26.3.1", "known_error": "In our tests against HSE06 with spin–orbit coupling, r²SCAN's mean masses were 8% off for the electrons of 12 semiconductors and 13% off for the holes of nine, which were mostly too light."}, "notes": ["A carrier's mass is the harmonic mean over directions.", "The distance to the next band is the least at one k-point, among the states within 0.1 eV of the edge.", "Coordinates of k are in the reciprocal axes of the conventional cell.", "The remaining notes are on the crystal's structure and ground state.", "The gap in r²SCAN is typically 20 to 30% too narrow, by our tests."], "structure": {"cell": {"a": 5.834, "b": 10.424, "c": 8.21}, "sites": [["Na", "4e", 0, 0.25, 0.6524], ["Al", "4c", 0.25, 0.25, 0.25], ["B", "8h", 0, 0.0857, 0.1673], ["B", "8h", 0, 0.1477, 0.3754], ["B", "8h", 0, 0.166, 0.9674], ["B", "16j", 0.1601, 0.06, 0.837], ["B", "16j", 0.2496, 0.0793, 0.0441]], "relaxed_in": "r²SCAN", "starting_structure": "a calculated one from the Materials Project"}, "values": {"electron_mass_mₑ": 0.53, "electron_masses_by_direction_mₑ": {"along a": 0.31, "along b": 0.58, "along c": 1.4}, "electron_density_of_states_mass_mₑ": 0.99, "effective_density_of_conduction_states_at_300_K_per_cm3": 2.5e+19, "conduction_bottom_at": "near k = (0.28, 0, 0)", "distance_to_the_next_conduction_band_eV": 1.36, "hole_mass_mₑ": 0.84, "hole_masses_by_direction_mₑ": {"along b": 0.59, "along a": 0.94, "along c": 1.2}, "hole_density_of_states_mass_mₑ": 0.84, "effective_density_of_valence_states_at_300_K_per_cm3": 1.9e+19, "valence_top_at": "zone-boundary point k = (0, 1, 0)", "distance_to_the_next_valence_band_eV": 0.08}, "ground_state": {"method": "r²SCAN", "program": "dft", "energy_above_hull_meV_per_atom": 0, "magnetic_order": "none"}, "run_times": {"this_property": ["r²SCAN single point with band energies, 6 runs (32 atoms, 45 k-points): from 6 s (bands at 48 k-points) to 20 s (bands at 320 k-points) on 16 vCPUs (AMD EPYC), summing to 73 s.", "BoltzTraP2, band interpolation and Boltzmann transport (32 atoms, 3 bands, 568 irreducible k-points): 22 s on 4 vCPUs (AMD EPYC).", "Together these used 21 vCPU-minutes."]}}